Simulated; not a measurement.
{"fragment": "Al(N(CH3)2)3Cl", "formula": "AlC6H18N3Cl", "face": "CoAl(110)", "about": "Part of a network of reactions for the thermal atomic layer deposition of CoAl on itself. The slab was cut from the crystal at rev-vdW-DF2's lattice (a = 2.839 Å), and is 6.2 Å thick, with its lowest 50% of atoms held and Al and Co outermost. It's the face that NiAl and RhAl have lowest in rev-vdW-DF2, and its surface energy is 5% above that of CoAl's own lowest, (210), at the middle of the film's range of chemical potentials. In rev-vdW-DF2's tests of this slab with Cl, CO and an adatom, a finer k-mesh than the energies' moved an energy of adsorption by up to 0.02 eV (0.8%), a wider cell (where the site was the same) by 0.006 eV (0.3%), and more held layers by 0.04 eV (1.9%), where the percentages are of those energies' mean size. The clean slab has no moment in rev-vdW-DF2, but r²SCAN+rVV10 has a magnetic state that is 41 meV an atom lower, which isn't used.", "method": "Plane-wave PAW DFT. rev-vdW-DF2 made the structures and vibrations, from starts that learned potentials proposed, and r²SCAN+rVV10, optB88-vdW and RPBE are single points on those structures. optB88-vdW is close kin to rev-vdW-DF2, so their agreement shows little, and RPBE has no dispersion, so it binds large fragments too weakly. A star marks what is adsorbed. Each fragment is alone in its cell on a clean face, where a film that grows is crowded and rough. Energies are electronic, with no zero-point energy unless they say so. The slab is Al56Co56, with its lowest 56 atoms held, in a cell of 1.60 nm² by 25 Å, with a dipole correction. Its k-mesh is 2×2 shifted for structures and 2×2 shifted for energies, which are extrapolated from a Gaussian smearing of 0.2 eV. Each energy had a search for lower electronic states. rev-vdW-DF2's also tested for a magnet, and the other methods have spin only where it found one. Free molecules and solids were relaxed in rev-vdW-DF2 too, in cells and meshes of their own, and each method has one cutoff for them and the slab. Atoms count as bonded within 1.22 times the sum of their covalent radii plus 0.1 Å, and hollows of different stacking aren't told apart. Wavenumbers are with the slab held still, so by the reduced mass the stretch of a bond to one of its atoms is too low, by up to about half where that atom is much the lighter.", "search": "The learned potential PET-MAD relaxed 112 starts, which were made by docking it at random sites. It then tried 96 changes to the lowest. Another learned potential relaxed 144 more starts. DFT relaxed 4 of the proposed structures.", "known_errors": ["Against 9 binding energies of H, O and small molecules on Ru, Rh and Ir, derived from measurements, the mean absolute error was 0.33 eV (29% of the mean size) in rev-vdW-DF2, 0.49 (43%) in r²SCAN+rVV10, 0.33 (29%) in optB88-vdW and 0.29 (25%) in RPBE. In rev-vdW-DF2, all of them were too strong. RPBE's error is mostly that of NH₃ and two alkanes, which it binds too weakly or not at all. In rev-vdW-DF2, 7 differences between them of over 0.2 eV (0.61 on average) were 25% off, and 100% had the right sign. So rev-vdW-DF2 missed our pass mark (0.2 eV and 25%, with differences under 50% off and 85% right in sign). Trends between faces are barely tested. No measured case had a halogen, a precursor or a large ligand, or was on Mo or a compound.", "In all 26 whole reactions that were checked against tabulated enthalpies (of metal halides, carbonyls and RuO₄), all four methods put the way from the gaseous precursor to the film too far uphill, by a mean 1.6 to 1.9 eV a molecule (47% to 57% of the mean size). Their spread doesn't show this error, and how it's shared among the steps is unknown.", "A random 75 early fragments were searched again, about three times as hard and from another seed. In rev-vdW-DF2 that found a state over 0.1 eV lower (3% of a mean formation energy) in 6 of them, by at most 0.8 eV. The larger ones among them had had about 50 to 65 starts on PET-MAD, where later ones have 112."], "first_starts_that_became_something_else_on_PET-MAD": {"Al(N(CH3)2)3* + Cl*": 36, "Al(N(CH3)2)2* + N(CH3)2* + Cl*": 7, "Al(N(CH3)2)2Cl* + N(CH3)2*": 6}, "formation_energy_eV": {"reaction": "Al(solid) + 6 CH4(g) + 3 NH3(g) + HCl(g) → Al(N(CH3)2)3Cl* + 8 H2(g)", "rev-vdW-DF2": 1.45, "r²SCAN+rVV10": 1.75, "optB88-vdW": 0.97, "RPBE": 5.68, "range": "4.71 eV, 191% of their mean size (0.78 eV without RPBE)", "signs": "agree"}, "in_rev-vdW-DF2": {"bonded": "Al to 1 Al; N to 1 Al; N to 1 Co (×2)", "bonds_to_the_slab_Å": {"Al1–Al(s)": [2.94], "N6–Al(s)": [2.1], "N15–Co(s)": [2.12], "N24–Co(s)": [2.12]}, "own_bonds_Å": {"Al1–N6": 1.93, "C2–N6": 1.49, "N6–C7": 1.49, "Al1–N15": 1.92, "C11–N15": 1.49, "N15–C16": 1.49, "Al1–N24": 1.92, "C20–N24": 1.49, "N24–C25": 1.49, "Al1–Cl29": 2.18}, "bader_charge_e": -0.69, "bader_charges_e": {"Al1": 2.41, "C2": 0.28, "N6": -1.48, "C7": 0.28, "C11": 0.29, "N15": -1.27, "C16": 0.26, "C20": 0.27, "N24": -1.27, "C25": 0.28, "Cl29": -0.81}, "work_function_eV": {"clean": 5.01, "with_it": 4.62}, "d_band_centre_of_the_bonded_atoms_when_clean_eV": -0.72, "largest_move_of_a_slab_atom_Å": 0.31, "wavenumbers_cm-1": "53 64 66 108 114 122 130 159 162 183 187 195 199 215 224 229 240 251 256 262 278 323 330 373 411 421 430 465 480 500 583 593 601 876 878 884 970 975 998 1054 1060 1063 1070 1074 1078 1122 1124 1131 1172 1174 1180 1370 1376 1378 1389 1401 1401 1404 1405 1412 1419 1426 1431 1437 1443 1444 1445 1452 1459 2870 2875 2876 2878 2902 2909 2931 2934 2935 2937 2957 2962 3007 3024 3033 3039 3078 3081", "poses_and_their_eV_above_it_on_the_structures_mesh": [["Al to 1 Al; N to 1 Al; N to 1 Co (×2)", 0.0], ["Al to 2 Al; N to 1 Co; N to 1 Al (×2)", 0.05], ["Al to 1 Al; N to 1 Co; N to 1 Al; Cl to 1 Co", 0.18]], "structure_Å": "Al1 0.00 0.00 2.72; C2 -2.45 1.51 2.85; H3 -2.94 2.49 2.67; H4 -2.44 1.31 3.93; H5 -3.08 0.77 2.34; N6 -1.07 1.55 2.30; C7 -0.50 2.81 2.84; H8 -0.37 2.74 3.94; H9 -1.20 3.64 2.62; H10 0.45 3.07 2.38; C11 2.52 1.40 2.80; H12 3.57 1.43 2.46; H13 2.52 1.33 3.91; H14 2.06 2.34 2.50; N15 1.84 0.22 2.21; C16 2.65 -0.91 2.74; H17 2.37 -1.88 2.30; H18 2.55 -0.97 3.84; H19 3.72 -0.77 2.50; C20 -0.14 -2.82 2.75; H21 0.86 -2.95 2.32; H22 -0.05 -2.74 3.85; H23 -0.70 -3.75 2.53; N24 -0.86 -1.64 2.21; C25 -2.23 -1.81 2.79; H26 -2.90 -1.00 2.50; H27 -2.17 -1.85 3.89; H28 -2.67 -2.76 2.42; Cl29 0.03 -0.05 4.90; Al(s) -0.90 1.28 0.23; Co(s) 1.53 0.38 0.11; Co(s) -0.87 -1.31 0.11"}, "run_times": ["a search for a fragment's poses with the learned potential PET-MAD (141 atoms): 1,099 s on 16 vCPUs (Intel Xeon).", "relaxations with a learned potential, and not DFT (141 atoms): 36 s on one shared H100.", "rev-vdW-DF2 relaxation of a slab, 5 runs (112 to 141 atoms): 90 to 336 s each on 16 vCPUs (AMD EPYC, Intel Xeon).", "rev-vdW-DF2 single point on a slab, with a search for lower electronic states, 4 runs (112 to 141 atoms): 39 to 2,947 s each on 16 vCPUs (AMD EPYC, Intel Xeon).", "r²SCAN+rVV10 single point on a slab, with a search for lower electronic states, 2 runs (112 to 141 atoms): 229 to 537 s each on 16 vCPUs (AMD EPYC, Intel Xeon).", "optB88-vdW single point on a slab, with a search for lower electronic states, 2 runs (112 to 141 atoms): 59 to 76 s each on 16 vCPUs (AMD EPYC, Intel Xeon).", "RPBE single point on a slab, with a search for lower electronic states, 2 runs (112 to 141 atoms): 37 to 45 s each on 16 vCPUs (AMD EPYC).", "rev-vdW-DF2 force constants of an adsorbate by finite differences in the DFT code, 5 runs (141 atoms): 1,009 to 2,182 s each on 16 vCPUs (AMD EPYC, Intel Xeon)."]}